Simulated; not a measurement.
{"formula": "CeNiSn2", "space_group": "Cmcm", "property": "relaxed structure and formation energy", "method": {"name": "r²SCAN", "program": "dft", "known_error": "On alloys and other crystals with few anions or none in our tests, it missed measured formation enthalpies by 0.05 eV per atom and volumes by 1.5% on average."}, "notes": ["A learned potential took the relaxation's first steps, and DFT finished it. No distortion of lower symmetry was looked for, except any that an order of spins or orbitals brings, so the crystal may be unstable against one.", "The hull is built from a list of measured and predicted phases of these elements, in the same method. Most of those were relaxed by a learned potential and then loosely by DFT, which in a few left the potential's cell as it was.", "In our tests the cohesive energies of 22 transition metals missed by 0.4 eV per atom on average, and a compound carries its elements' errors in proportion.", "The states at the Fermi level are averaged over about 0.1 eV.", "A label such as Sn1 counts that element's sites, in the structure's order.", "The formation energy is relative to fcc Ce, ferromagnetic fcc Ni and grey Sn.", "Our list of phases has no other structure of this formula, so none was compared.", "r²SCAN leaves the 4f electron of trivalent Ce at the Fermi level, which can make an insulator a metal. A partly filled 4f shell has several states in r²SCAN, and a calculation can end in one that is up to 0.1 eV per atom above the lowest. r²SCAN puts grey tin, the reference for Sn, about 0.1 eV per atom too far below white tin, the metal (against the real difference in Mehl et al., arXiv:2010.07168). So a metal's formation energy can be about 0.1 eV too high for each Sn atom, as our fit to measured intermetallics also finds, with a wide scatter. That changes its energy above the hull only where elemental Sn is a competing phase.", "r²SCAN can give a metal moments that are too large, or that the real one lacks, and can choose the wrong order.", "The moment on Ce is the spin alone, without the orbital moment, which opposes the spin and is usually larger."], "caution": "Some of these results are doubtful; see the notes after them.", "structure": {"cell": {"a": 4.49, "b": 18.172, "c": 4.533}, "sites": [["Ce", "4c", 0, 0.1108, 0.25], ["Ni", "4c", 0, 0.3179, 0.25], ["Sn", "4c", 0, 0.4534, 0.25], ["Sn", "4c", 0, 0.7493, 0.25]], "relaxed_in": "r²SCAN", "before_relaxation": {"source": "a calculated one from the Materials Project", "space_group": "Cmcm", "cell": {"a": 4.466, "b": 18.288, "c": 4.508}, "sites": [["Ce", "4c", 0, 0.1103, 0.25], ["Ni", "4c", 0, 0.3185, 0.25], ["Sn", "4c", 0, 0.4531, 0.25], ["Sn", "4c", 0, 0.7495, 0.25]]}}, "values": {"formation_energy_eV_per_atom": -0.63, "energy_above_hull_meV_per_atom": 0, "cohesive_energy_eV_per_atom": 4.42, "band_gap_eV": 0.0, "states_at_fermi_level_per_eV_per_atom": 0.55, "unenhanced_sommerfeld_coefficient_mJ_per_K2_per_mol_of_atoms": 1.3, "density_g_per_cm3": 7.84, "volume_Å3_per_atom": 23.11, "magnetic_order": "antiferromagnetic", "kind_of_order_is_decided_in_this_method": false, "net_moment_μB_per_formula_unit": 0.0, "dimensions_of_bonding": 3, "is_polar": false, "nearest_neighbours_Å": {"Ni–Sn": 2.46, "Ce–Sn": 3.37}, "neighbours": {"Ce": "10 Sn at 3.37 to 3.64 Å and 4 Ni at 3.44 Å", "Ni": "5 Sn (1 at 2.46 and 4 at 2.57 Å) and 4 Ce at 3.44 Å", "Sn1": "1 Ni at 2.46 Å, 2 Sn at 2.83 Å and 6 Ce (4 at 3.40 and 2 at 3.64 Å)", "Sn2": "4 Ni at 2.57 Å, 4 Sn at 3.19 Å and 4 Ce (2 at 3.37 and 2 at 3.41 Å)"}, "lowest_mixture_of_other_formulas": [{"formula": "Ce4Ni3Sn8", "space_group": "Pmm2", "share_of_atoms": 0.75, "formation_energy_eV_per_atom": -0.632, "structure_is_by_analogy": true}, {"formula": "CeNi2Sn2", "space_group": "P2_1/m", "share_of_atoms": 0.25, "formation_energy_eV_per_atom": -0.54, "structure_is_from": "OQMD"}], "energy_above_that_mixture_meV_per_atom": -21}, "notes_on_the_results": {"notes": ["The relaxed crystal is itself among the listed phases, one from the Materials Project, and the Materials Project or the COD lists a sample in its space group.", "The magnetic order is undecided, since the states that were compared may fill their orbitals differently.", "Its bands and formation energy have no values with spin–orbit coupling, since the run with it ended with other moments than the run without, which may or may not be the coupling's doing. Those runs have no gap, with the coupling or without it."]}, "run_times": {"relaxation_and_ground_state": ["r²SCAN single point, 6 runs: from 23 s (8 atoms, 280 k-points, light settings) to 5.0 min (16 atoms, 140 k-points, spin-polarised, light settings) on 4 vCPUs (Intel Xeon), summing to 11 min.", "r²SCAN single point, 7 runs (spin-polarised): from 27 s (16 atoms, 144 k-points, light settings) to 2.2 min (16 atoms, 140 k-points, light settings) on 16 vCPUs, summing to 9.2 min.", "r²SCAN relaxation, 3 runs (spin-polarised): from 92 s (8 atoms, 216 k-points, 6 steps) to 6.7 min (16 atoms, 120 k-points, 4 steps) on 16 vCPUs, summing to 9.8 min.", "r²SCAN single point with band energies (16 atoms, 240 k-points, bands at 370 k-points, spin-polarised): 64 s on one H100 GPU.", "r²SCAN single point with density of states (16 atoms, 60 k-points, 480-point k-mesh for the density of states, spin-polarised): 6.2 min on 16 vCPUs (Intel Xeon).", "r²SCAN+SOC single point with density of states, with its SCF unconverged (16 atoms, 60 k-points, 480-point k-mesh for the density of states): 27 min on 16 vCPUs (AMD EPYC).", "r²SCAN+SOC single point with density of states (16 atoms, 60 k-points, 480-point k-mesh for the density of states): 7.1 min on one H100 GPU.", "Together these used 15 vCPU-hours and 8.2 min of an H100."]}}